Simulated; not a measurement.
{"formula": "DyCoSn2", "space_group": "P-1", "property": "shifts of the vibrations at Γ with pressure", "method": {"name": "harmonic modes at Γ, from force constants by displacements in r²SCAN, in cells with 2% less and more volume, with the shape and atoms relaxed, in the same magnetic order", "program": "Our DFT code, with our own scripts for the modes and their slopes", "known_error": "In our only test on a metal, Sb, the slope was nearly twice the measured one, while in 14 insulators without moments, half of 62 measured slopes, all under 10 cm⁻¹ per GPa, were met within 0.4."}, "notes": ["A Grüneisen parameter is −d ln ν/d ln V, and a slope is that times the frequency over the bulk modulus, both at zero pressure and 0 K.", "In our tests, two codes' Grüneisen parameters differed by up to 0.15 for lines above 170 cm⁻¹, and mostly by up to 0.4 for those from 90 to 150, and none under 90 was compared. For a line near 90 cm⁻¹ that pressure softens fast, they were −5.9 and −4.4.", "In our tests on 20 non-magnetic metals in r²SCAN, 1.5 times the k-points along each axis changed the highest line's Grüneisen parameter by 3% or less in 18, and by 10 and 14% in the other two.", "The cell's angles change too, so the axes' changes needn't add up to the volume's.", "The k-points can move a metal's low modes far: in our tests a denser mesh raised one by half in one metal, and made a large imaginary one real in another.", "Our tests of these vibrations against measurement had no crystal with a partly filled 4f shell in the core.", "The values leave out spin–orbit coupling.", "The remaining notes are on the crystal's structure and ground state.", "Dy is calculated as trivalent, with its 4f electrons held in the core, so their moment and levels are left out. Its PAW file is pslibrary's, regenerated with an added f projector that was set by agreement with VASP.", "r²SCAN puts the magnetic metals Cr, Fe and Co too low in energy beside many of their compounds, so one that has been made can seem unstable, most of all where that element is among its competing phases.", "The ground state's values with spin–orbit coupling are our DFT code's without it, plus the changes that VASP finds in r²SCAN, since our DFT code can't add it with our PAW files that hold 4f electrons in the core."], "caution": "Some of these results are doubtful; see the notes after them.", "structure": {"cell": {"a": 4.321, "b": 4.355, "c": 9.369, "alpha": 96.03, "beta": 90.09, "gamma": 90.33}, "sites": [["Dy", "2i", 0.2487, 0.2025, 0.242], ["Co", "2i", 0.2503, 0.2924, 0.655], ["Sn", "2i", 0.2502, 0.7537, 0.5001], ["Sn", "2i", 0.2505, 0.3233, 0.9194]], "relaxed_in": "r²SCAN", "starting_structure": "a calculated one from the Materials Project"}, "values": {"highest_mode_slope_cm-1_per_GPa": 3.5, "highest_mode_gruneisen_parameter": 1.03, "least_gruneisen_parameter_of_modes_from_50_cm-1": 0.7, "modes": [{"frequency_cm-1": 56, "symmetry": "Ag", "allowed_in": "Raman", "gruneisen_parameter": 1.1, "slope_cm-1_per_GPa": 0.8, "kinetic_energy_and_motion": "Dy 62%, Sn 38%"}, {"frequency_cm-1": 67, "symmetry": "Ag", "allowed_in": "Raman", "gruneisen_parameter": 2.0, "slope_cm-1_per_GPa": 1.8, "kinetic_energy_and_motion": "Dy 91%"}, {"frequency_cm-1": 68, "symmetry": "Au", "allowed_in": "infrared", "gruneisen_parameter": 1.4, "slope_cm-1_per_GPa": 1.2, "kinetic_energy_and_motion": "Sn 80%, Co 18%"}, {"frequency_cm-1": 68, "symmetry": "Au", "allowed_in": "infrared", "gruneisen_parameter": 1.7, "slope_cm-1_per_GPa": 1.5, "kinetic_energy_and_motion": "Sn 78%, Co 18%"}, {"frequency_cm-1": 86, "symmetry": "Ag", "allowed_in": "Raman", "gruneisen_parameter": 1.9, "slope_cm-1_per_GPa": 2.1, "kinetic_energy_and_motion": "Sn 49%, Dy 39%"}, {"frequency_cm-1": 90, "symmetry": "Au", "allowed_in": "infrared", "gruneisen_parameter": 2.5, "slope_cm-1_per_GPa": 2.9, "kinetic_energy_and_motion": "Dy 60%, Sn 33%"}, {"frequency_cm-1": 93, "symmetry": "Au", "allowed_in": "infrared", "gruneisen_parameter": 2.2, "slope_cm-1_per_GPa": 2.7, "kinetic_energy_and_motion": "Dy 61%, Sn 33%"}, {"frequency_cm-1": 107, "symmetry": "Ag", "allowed_in": "Raman", "gruneisen_parameter": 2.4, "slope_cm-1_per_GPa": 3.4, "kinetic_energy_and_motion": "Dy 80%, Sn 19%"}, {"frequency_cm-1": 114, "symmetry": "Ag", "allowed_in": "Raman", "gruneisen_parameter": 1.4, "slope_cm-1_per_GPa": 2.0, "kinetic_energy_and_motion": "Co 51%, Sn 47%"}, {"frequency_cm-1": 116, "symmetry": "Au", "allowed_in": "infrared", "gruneisen_parameter": 2.1, "slope_cm-1_per_GPa": 3.2, "kinetic_energy_and_motion": "Sn 55%, Dy 33%"}, {"frequency_cm-1": 119, "symmetry": "Ag", "allowed_in": "Raman", "gruneisen_parameter": 1.6, "slope_cm-1_per_GPa": 2.5, "kinetic_energy_and_motion": "Co 55%, Sn 34%"}, {"frequency_cm-1": 136, "symmetry": "Ag", "allowed_in": "Raman", "gruneisen_parameter": 0.7, "slope_cm-1_per_GPa": 1.3, "kinetic_energy_and_motion": "Sn 79%"}, {"frequency_cm-1": 141, "symmetry": "Au", "allowed_in": "infrared", "gruneisen_parameter": 1.2, "slope_cm-1_per_GPa": 2.3, "kinetic_energy_and_motion": "Sn 67%, Dy 31%"}, {"frequency_cm-1": 142, "symmetry": "Ag", "allowed_in": "Raman", "gruneisen_parameter": 1.0, "slope_cm-1_per_GPa": 1.8, "kinetic_energy_and_motion": "Sn 99%"}, {"frequency_cm-1": 144, "symmetry": "Ag", "allowed_in": "Raman", "gruneisen_parameter": 1.1, "slope_cm-1_per_GPa": 2.0, "kinetic_energy_and_motion": "Sn 79%, Co 16%"}, {"frequency_cm-1": 172, "symmetry": "Au", "allowed_in": "infrared", "gruneisen_parameter": 1.96, "slope_cm-1_per_GPa": 4.4, "kinetic_energy_and_motion": "Co 62%, Sn 37%"}, {"frequency_cm-1": 181, "symmetry": "Au", "allowed_in": "infrared", "gruneisen_parameter": 1.47, "slope_cm-1_per_GPa": 3.5, "kinetic_energy_and_motion": "Co 63%, Sn 36%"}, {"frequency_cm-1": 210, "symmetry": "Ag", "allowed_in": "Raman", "gruneisen_parameter": 1.74, "slope_cm-1_per_GPa": 4.7, "kinetic_energy_and_motion": "Sn 66%, Co 34%"}, {"frequency_cm-1": 215, "symmetry": "Ag", "allowed_in": "Raman", "gruneisen_parameter": 1.45, "slope_cm-1_per_GPa": 4.0, "kinetic_energy_and_motion": "Sn 64%, Co 36%"}, {"frequency_cm-1": 249, "symmetry": "Au", "allowed_in": "infrared", "gruneisen_parameter": 1.21, "slope_cm-1_per_GPa": 3.9, "kinetic_energy_and_motion": "Co 72%, Sn 27%"}, {"frequency_cm-1": 261, "symmetry": "Ag", "allowed_in": "Raman", "gruneisen_parameter": 1.03, "slope_cm-1_per_GPa": 3.5, "kinetic_energy_and_motion": "Co 81%, Sn 18%"}], "bulk_modulus_GPa": 77, "percent_change_of_axes_for_1_percent_of_volume": {"a": 0.4, "b": 0.5, "c": 0.13}}, "ground_state": {"method": "r²SCAN", "program": "our DFT code", "energy_above_hull_meV_per_atom": 92, "magnetic_order_without_4f_moments": "antiferromagnetic"}, "notes_on_the_results": {"notes": ["If it's really a metal, free electrons largely hide the infrared lines.", "In its harmonic spectrum, by frozen waves, a mode at Γ or on the zone's boundary is too soft, beside the calculation's noise, to be sure of its frequency or that it's real.", "The remaining notes are on the crystal's structure and ground state.", "The crystal's structure is within 0.1 Å of space group P2_1/m.", "The crystal's relaxation began in space group Cmcm with 8 atoms in the primitive cell, and didn't keep that symmetry.", "Another structure of this formula, one from Alexandria in space group Cmcm, lies 19 meV per atom below the crystal.", "Only some starts reach its moments, and DFT often gives such a metal moments that the real one lacks, so this one's may not be real."]}, "run_times": {"this_property": ["Our DFT code, r²SCAN relaxation in a fixed cell, 11 runs (16 atoms, 280 k-points, spin-polarised): from 1.9 min (3 steps) to 3.1 min (4 steps) on 16 vCPUs (AMD EPYC), summing to 27 min.", "Our DFT code, r²SCAN finite-difference Γ-point phonons with their ground state, 3 runs (16 atoms, 280 k-points, spin-polarised): 3.3 to 3.7 h each on 16 vCPUs (Intel Xeon), summing to 11 h.", "Together these used 177 vCPU-hours."]}}